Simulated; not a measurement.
{"material": "P-6m2 WC(10-10) on Pm-3m NiAl(110)", "family": "joints between two conductors", "design": {"substrate": "NiAl", "film": "WC", "fit": 1}, "method": "One abrupt interface between two stoichiometric slabs in vacuum, at 0 K, with the film strained to the substrate. Indices are on the axes of each space group's standard setting. Each crystal was relaxed beforehand in r²SCAN+rVV10 in VASP. The learned potential PET-MAD ranked its faces and endings, and with D3 chose the arrangement, and but for magnetic metals and some other magnets set the film's thinning and inner displacements and each slab's far face, which DFT holds as they are. r²SCAN+rVV10 in our DFT code (PAW, 480 eV, dipole correction) relaxed up to 6 Å on each side of the interface, and the same atoms of each slab alone, for up to three pairs of endings. The values are those of the pair with the highest work of separation less the cost of its two cuts, which is the potential's less what the bare slabs gain in DFT.", "check_against_measurements": {"summary": "The works were compared with published values for 30 pairs. The 6 pairs of solid elements, whose values rest on estimated surface energies, were 0.27 J/m² off (root mean square), but the 24 of a metal on a carbide, nitride or boride, mostly measured as liquid drops and then raised by 28% (the median by which the solid metals' calculated surface energies exceed their liquids' measured surface tensions), were 1.3 J/m² too high on average, and their differences hardly beat predicting none (1.15 against 1.26 J/m²). The work functions of 41 faces, nearly all of elements, were 0.31 eV off, and 0.11 eV too low on average. Works between other compounds, and the distance, are unchecked. About a fifth of the library was added after this comparison: most of its magnets, ordered alloys and semimetals, every crystal of over 24 atoms, and those with Pr, Nd or a noble gas.", "properties": {"work of separation": {"bar": "missed, with an error in a change of 1.18 J/m², against a bar of 0.45 and 1.44 for predicting no change", "least_change_taken_as_resolved": "1.45 J/m²"}, "contact potential": {"bar": "missed, with an error in a change of 0.41 eV, against a bar of 0.30 and 0.82 for predicting no change", "least_change_taken_as_resolved": "0.45 eV"}}}, "warnings": ["Nothing tests how far the two crystals would react in time, or whether this interface could be grown. Other faces, endings or oxygen contents can give very different values."], "substrate": {"formula": "NiAl", "space_group": "Pm-3m", "lattice_lengths_A": [2.857, 2.857, 2.857], "face": "(110)", "cells_in_the_ending": 1, "outer_planes_before_relaxing": "NiAl, NiAl at 2.0 Å", "on_the_relaxed_bare_face": "each element's outermost atom lies at a depth of 0.0 Å for Al and 0.2 Å for Ni", "bare_work_function_eV": 4.94}, "film": {"formula": "WC", "space_group": "P-6m2", "lattice_lengths_A": [2.905, 2.905, 2.833], "face": "(10-10)", "cells_in_the_ending": 1, "outer_planes_before_relaxing": "C, W at 0.8 Å, C at 2.5 Å", "on_the_relaxed_bare_face": "each element's outermost atom lies at a depth of 0.0 Å for C and 0.6 Å for W", "note": "The lattice lengths are the unstrained crystal's, and the bare levels the strained film's.", "bare_work_function_eV": 5.45}, "fit": "7 cells of WC(10-10) on 5 of NiAl(110), with [0001] along [001], in 57.7 Å² and 130 atoms; the film is strained by +0.9% and −0.6% in the plane and +0.0% along its normal", "values": {"work_of_separation_J_per_m2": 3.85, "shortest_distance_across_A": 1.87, "contact_potential_eV": 0.51}, "standard_errors": {}, "definitions": {"work_of_separation_J_per_m2": "The energy to part the interface into two relaxed slabs, with the film still strained.", "shortest_distance_across_A": "The shortest distance between an atom of the substrate and one of the film.", "contact_potential_eV": "The film's work function less the substrate's, on the bare faces that join."}, "search": ["the learned potential PET-MAD, with D3's dispersion, relaxed 32 placings, and has a work of separation of 3.61 J/m² for this one", "NiAl ends, before relaxing and in one cell of its face, in NiAl, NiAl at 2.0 Å", "WC ends, before relaxing and in one cell of its face, in C, W at 0.8 Å, C at 2.5 Å"], "other_endings": [], "bonding": "shortest distance across 1.87 Å (C–Ni, the film's atom first); contacts within 1.17 times their covalent radii and 0.7 Å of both atoms' shortest: C–Ni 12.1 per nm² at 1.87–2.24 Å, C–Al 10.4 per nm² at 2.21–2.30 Å, W–Al 8.7 per nm² at 2.67–2.73 Å", "structure": {"cell_A": [[2.857, 0.0, 0.0], [0.0, 20.204, 0.0], [0.0, 0.0, 35.84]], "symbols": "Ni Al Ni Al Ni Al Ni Al Ni Al Ni Al Ni Al Ni Al Ni Al Ni Al Ni Al Ni Al Ni Al Ni Al Ni Al Ni Al Ni Al Ni Al Ni Al Ni Al Ni Al Ni Al Ni Al Ni Al Ni Al Ni Al Ni Al Ni Al Ni Al Ni Al W C W C W C W C W C W C W C W C W C W C W C W C W C W C W C W C W C W C W C W C W C W C W C W C W C W C W C W C W C W C W C W C W C W C W C", "substrate_atoms": 60, "positions_from_the_learned_potential_A": [[0.0, 2.02, 6.77], [1.43, 0.0, 6.63], [2.86, 20.2, 8.75], [1.43, 2.02, 8.69], [0.0, 2.02, 10.71], [1.43, 20.2, 10.72], [0.0, 0.0, 12.71], [1.43, 2.02, 12.72], [0.0, 2.02, 14.74], [1.43, 20.2, 14.71], [0.0, 20.19, 16.68], [1.43, 2.02, 16.67], [0.0, 6.06, 6.77], [1.43, 4.04, 6.63], [2.86, 4.04, 8.75], [1.43, 6.06, 8.69], [0.0, 6.06, 10.71], [1.43, 4.04, 10.72], [0.0, 4.04, 12.71], [1.43, 6.06, 12.73], [0.0, 6.06, 14.76], [1.43, 4.05, 14.71], [0.0, 4.06, 16.69], [1.43, 6.07, 16.72], [0.0, 10.1, 6.77], [1.43, 8.09, 6.63], [2.86, 8.08, 8.75], [1.43, 10.1, 8.69], [0.0, 10.1, 10.71], [1.43, 8.08, 10.72], [0.0, 8.08, 12.74], [1.43, 10.1, 12.74], [2.86, 10.1, 14.75], [1.43, 8.07, 14.75], [0.0, 7.99, 16.81], [1.43, 9.99, 16.71], [0.0, 14.14, 6.77], [1.43, 12.13, 6.63], [2.86, 12.12, 8.75], [1.43, 14.14, 8.69], [0.0, 14.14, 10.71], [1.43, 12.12, 10.72], [2.86, 12.12, 12.73], [1.43, 14.15, 12.73], [2.86, 14.14, 14.75], [1.43, 12.12, 14.75], [2.85, 12.13, 16.75], [1.43, 14.27, 16.7], [0.0, 18.19, 6.77], [1.43, 16.17, 6.63], [2.86, 16.16, 8.75], [1.43, 18.18, 8.69], [0.0, 18.18, 10.71], [1.43, 16.16, 10.72], [2.86, 16.17, 12.74], [1.43, 18.18, 12.73], [0.0, 18.19, 14.76], [1.43, 16.18, 14.75], [0.0, 16.26, 16.81], [1.43, 18.19, 16.72], [1.42, 2.03, 29.21], [2.85, 0.59, 28.48], [1.43, 0.59, 26.78], [2.85, 2.03, 25.92], [1.43, 2.03, 24.25], [2.86, 0.59, 23.41], [1.43, 0.57, 21.74], [2.86, 2.03, 20.97], [1.43, 2.02, 19.32], [2.86, 0.65, 18.5], [1.42, 19.35, 29.21], [2.85, 17.9, 28.48], [1.43, 17.9, 26.78], [2.85, 19.35, 25.92], [1.43, 19.35, 24.25], [2.86, 17.9, 23.41], [1.43, 17.9, 21.7], [2.86, 19.34, 20.87], [1.43, 19.37, 19.15], [2.86, 17.86, 18.36], [1.42, 16.46, 29.21], [2.85, 15.02, 28.48], [1.43, 15.02, 26.78], [2.85, 16.46, 25.92], [1.43, 16.46, 24.25], [2.86, 15.02, 23.41], [1.43, 15.03, 21.72], [2.86, 16.46, 20.86], [1.43, 16.44, 19.18], [0.0, 14.96, 18.37], [1.42, 13.57, 29.21], [2.85, 12.13, 28.48], [1.43, 12.13, 26.78], [2.85, 13.57, 25.92], [1.43, 13.57, 24.25], [2.86, 12.13, 23.41], [1.43, 12.13, 21.76], [2.86, 13.59, 20.94], [1.43, 13.54, 19.25], [0.0, 12.13, 18.65], [1.42, 10.69, 29.21], [2.85, 9.24, 28.48], [1.43, 9.25, 26.78], [2.85, 10.69, 25.92], [1.43, 10.69, 24.25], [2.86, 9.25, 23.41], [1.43, 9.23, 21.73], [2.86, 10.67, 20.94], [1.43, 10.71, 19.25], [0.0, 9.29, 18.37], [1.42, 7.8, 29.21], [2.85, 6.36, 28.48], [1.43, 6.36, 26.78], [2.85, 7.8, 25.92], [1.43, 7.8, 24.25], [2.86, 6.36, 23.41], [1.43, 6.36, 21.7], [2.86, 7.8, 20.86], [1.43, 7.82, 19.18], [0.0, 6.39, 18.36], [1.42, 4.92, 29.21], [2.85, 3.47, 28.48], [1.43, 3.47, 26.78], [2.85, 4.92, 25.92], [1.43, 4.92, 24.25], [2.86, 3.47, 23.41], [1.43, 3.49, 21.74], [2.86, 4.92, 20.87], [1.43, 4.89, 19.15], [0.0, 3.4, 18.5]], "relaxed_positions_A": [[0.0, 2.02, 6.77], [1.43, 0.0, 6.63], [2.86, 20.2, 8.75], [1.43, 2.02, 8.69], [0.0, 2.02, 10.71], [1.43, 20.2, 10.72], [-0.0, 0.01, 12.73], [1.43, 2.02, 12.73], [-0.0, 2.02, 14.74], [1.43, 20.2, 14.73], [0.0, 20.18, 16.74], [1.43, 2.02, 16.68], [0.0, 6.06, 6.77], [1.43, 4.04, 6.63], [2.86, 4.04, 8.75], [1.43, 6.06, 8.69], [0.0, 6.06, 10.71], [1.43, 4.04, 10.72], [-0.0, 4.04, 12.73], [1.43, 6.06, 12.73], [-0.0, 6.06, 14.77], [1.43, 4.04, 14.73], [0.0, 4.07, 16.75], [1.43, 6.07, 16.76], [0.0, 10.1, 6.77], [1.43, 8.09, 6.63], [2.86, 8.08, 8.75], [1.43, 10.1, 8.69], [0.0, 10.1, 10.71], [1.43, 8.08, 10.72], [-0.0, 8.07, 12.76], [1.43, 10.1, 12.75], [2.86, 10.12, 14.78], [1.43, 8.07, 14.76], [0.0, 7.99, 16.84], [1.43, 9.95, 16.74], [0.0, 14.14, 6.77], [1.43, 12.13, 6.63], [2.86, 12.12, 8.75], [1.43, 14.14, 8.69], [0.0, 14.14, 10.71], [1.43, 12.12, 10.72], [2.86, 12.12, 12.73], [1.43, 14.15, 12.75], [2.86, 14.13, 14.78], [1.43, 12.12, 14.77], [2.85, 12.13, 16.83], [1.43, 14.3, 16.74], [0.0, 18.19, 6.77], [1.43, 16.17, 6.63], [2.86, 16.16, 8.75], [1.43, 18.18, 8.69], [0.0, 18.18, 10.71], [1.43, 16.16, 10.72], [2.86, 16.17, 12.76], [1.43, 18.19, 12.73], [-0.0, 18.19, 14.77], [1.43, 16.18, 14.76], [0.0, 16.26, 16.84], [1.43, 18.18, 16.76], [1.43, 2.02, 29.25], [2.85, 0.58, 28.52], [1.43, 0.58, 26.82], [2.85, 2.03, 25.96], [1.43, 2.03, 24.29], [2.86, 0.58, 23.45], [1.43, 0.57, 21.79], [2.86, 2.03, 21.0], [1.43, 2.03, 19.35], [2.86, 0.64, 18.54], [1.43, 19.34, 29.25], [2.85, 17.9, 28.52], [1.43, 17.9, 26.82], [2.85, 19.34, 25.96], [1.43, 19.34, 24.29], [2.86, 17.9, 23.45], [1.43, 17.9, 21.76], [2.86, 19.34, 20.91], [1.43, 19.37, 19.22], [2.86, 17.86, 18.41], [1.43, 16.46, 29.25], [2.85, 15.01, 28.52], [1.43, 15.01, 26.82], [2.85, 16.46, 25.96], [1.43, 16.46, 24.29], [2.86, 15.01, 23.45], [1.43, 15.02, 21.78], [2.86, 16.46, 20.92], [1.43, 16.44, 19.24], [0.0, 14.98, 18.42], [1.43, 13.57, 29.25], [2.85, 12.13, 28.52], [1.43, 12.13, 26.82], [2.85, 13.57, 25.96], [1.43, 13.57, 24.29], [2.86, 12.13, 23.45], [1.43, 12.13, 21.8], [2.86, 13.58, 20.97], [1.43, 13.55, 19.31], [0.0, 12.13, 18.7], [1.43, 10.68, 29.25], [2.85, 9.24, 28.52], [1.43, 9.24, 26.82], [2.85, 10.68, 25.96], [1.43, 10.68, 24.29], [2.86, 9.24, 23.45], [1.43, 9.23, 21.78], [2.86, 10.67, 20.97], [1.43, 10.7, 19.31], [0.0, 9.28, 18.42], [1.43, 7.8, 29.25], [2.85, 6.35, 28.52], [1.43, 6.36, 26.82], [2.85, 7.8, 25.96], [1.43, 7.8, 24.29], [2.86, 6.36, 23.45], [1.43, 6.36, 21.76], [2.86, 7.8, 20.92], [1.43, 7.82, 19.24], [0.0, 6.39, 18.41], [1.43, 4.91, 29.25], [2.85, 3.47, 28.52], [1.43, 3.47, 26.82], [2.85, 4.91, 25.96], [1.43, 4.91, 24.29], [2.86, 3.47, 23.45], [1.43, 3.48, 21.79], [2.86, 4.92, 20.91], [1.43, 4.89, 19.22], [0.0, 3.41, 18.54]], "largest_force_eV_per_A": 0.037}, "run_times": ["structure search with the learned potential PET-MAD and D3 (130 atoms): 140 s on 16 vCPUs (AMD EPYC).", "r²SCAN+rVV10 relaxation of a slab in our DFT code, 3 runs (60 to 130 atoms): 95 to 471 s each on 16 vCPUs (AMD EPYC, Intel Xeon).", "r²SCAN+rVV10 single point of a slab in our DFT code, 3 runs (60 to 130 atoms): 33 to 252 s each on 16 vCPUs (AMD EPYC, Intel Xeon)."]}